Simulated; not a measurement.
{"formula": "FeSe2", "space_group": "Pa-3", "property": "large polarons", "method": {"name": "r²SCAN, by Fröhlich's model and Feynman's solution of it, from the band masses, the Born charges and the vibrations at Γ", "program": "dft", "known_error": "In our tests on six simple semiconductors and halides, the electrons' coupling lay within 20% of the value that follows from measurements in five (listed by Devreese, arXiv:cond-mat/0004497) and was half of it in CuCl (whose measured phonon we took from memory), and holes, edges of d or f bands and compounds of Pb, Bi or Po weren't tested."}, "notes": ["Spin–orbit coupling is left out. Where an edge is made of the levels of Se, other than s levels, it can change that carrier's mass severalfold, and the other values change with the mass.", "Masses are in electron masses, at the polar phonons' energy from each band edge, and α is the Fröhlich coupling. The model leaves out short-range forces, which can trap a carrier whatever its α.", "Here k is in the reciprocal vectors of the cell that is given.", "The remaining notes are on the crystal's structure and ground state.", "A real form can lie above another if it is made at high pressure or temperature. DFT can also misrank two forms, as r²SCAN puts rutile above anatase, and hcp Co above bcc."], "caution": "Some of these results are doubtful; see the notes after them.", "values": {"electron_frohlich_coupling": 0.117, "electron_polaron_binding_meV": 4.7, "electron_polaron_mass_m_e": 0.33, "hole_frohlich_coupling": null, "hole_polaron_binding_meV": null, "hole_polaron_mass_m_e": null, "mean_longitudinal_polar_phonon_meV": 40}, "structure": {"cell": {"a": 5.771}, "sites": [["Fe", "4a", 0, 0, 0], ["Se", "8c", 0.3775, 0.3775, 0.3775]], "relaxed_in": "r²SCAN", "starting_structure": "a calculated one from the Materials Project"}, "ground_state": {"method": "r²SCAN", "program": "dft", "energy_above_hull_meV_per_atom": 52, "magnetic_order": "none"}, "notes_on_the_results": {"notes": ["ε∞ is 17.59 and ε₀ is 21.9, and 1/ε∞ − 1/ε₀, as a mean over directions, is 0.0112. The longitudinal polar modes that screen most lie between 34 and 42 meV.", "Electrons, at Γ: the conductivity mass is 0.33, and α uses ⟨√m⟩² = 0.33. Summed over the polar modes, α is 0.12, and with a mean phonon of 40 meV the length √(ħ/2mω) is 17.0 Å. The polaron is bound by 4.7 meV, and its mass is 0.33.", "Holes, at a point near k = (0.43, 0, 0): the conductivity mass is 4.7, and α uses ⟨√m⟩² = 5.3, over 2 bands. Summed over the polar modes, α is 0.47, and with a mean phonon of 40 meV the length √(ħ/2mω) is 4.2 Å. The polaron is bound by 19.2 meV, and its mass is 5.2. With the band's anisotropy, the coupling is taken to add to the polaron's mass as α = 0.52 would in a round band. By direction and band, the masses run from about 2.3 to 19 or more, so one mass stands for them only roughly. So heavy a carrier, with so short a length, may really be a small polaron, which this model doesn't describe. None of these numbers for the holes counts as a value, since in r²SCAN another valley at Γ, or a flat stretch of the band, lies within 0.05 eV of their edge, and the model leaves that out.", "With so narrow a calculated gap, ε∞ and a light band's mass can be far off, and the polarons' values with them.", "The remaining notes are on the crystal's structure and ground state.", "Another structure of this formula, a measured one (COD 9017436) in space group Pnnm, lies 31 meV per atom below the crystal.", "In r²SCAN, a gap as narrow as this crystal's is often half the real one, or less."]}, "run_times": {"this_property": ["r²SCAN DFPT Γ-point phonons, permittivity and Born charges with their ground state (12 atoms, 250 k-points, further k-points of its own for the field's response): 2.2 min on 16 vCPUs (Intel Xeon).", "r²SCAN single point with band energies, 4 runs (12 atoms, 128 k-points): from 5 s (bands at 2 k-points) to 14 s (bands at 56 k-points) on 4 vCPUs (AMD EPYC), summing to 31 s.", "r²SCAN single point with band energies (12 atoms, 128 k-points, bands at 99 k-points): 7 s on 16 vCPUs (AMD EPYC).", "Together these used 39 vCPU-minutes."]}}